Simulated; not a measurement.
{"material": "amorphous SiO₂/largely crystalline HfO₂ with an oxide layer of 50% Ba and 50% Ga", "family": "dipole layers between amorphous silica and largely crystalline hafnia", "design": {"dopant": "Ga", "codopant": "Ba", "share": 50}, "added_cations_1e14_per_cm2": {"Ba": 3.63, "Ga": 3.63}, "method": "Learned potentials made this structure. NEP89 quenched the two films, and PET-MAD relaxed them, and then, with every mass set to 25 u, melted the middle of the stack at 5000 K, held it at 3200 K for 4.5 ps, cooled it to 1400 K in 9 ps and then to 100 K, and relaxed it. r²SCAN at 500 eV (PAW, Γ point, dipole correction) then relaxed it for up to 12 steps, towards 0.12 eV/Å. Atoms tagged 0 stayed where the potentials put them, and those tagged 2 moved as one body. The undoped stacks' and crystalline oxides' values were calculated beforehand in the DFT code, with the same PAW files. A threshold shift is the vacuum step of a blank, which is the same stack with a layer of HfO₂, less this stack's.", "check_against_measurements": "This method missed its check: for six elements, differences between mean shifts were 0.32 V off, where 0.25 was allowed and predicting no change gives 0.44. That supports a large change's direction, and not its size. The other quantities are unchecked. No measured shift was compared for Ba. No measured shift was compared for Ga.", "limits": "There is no silicon channel, gate metal or fixed charge, and the layer was put at the interface by hand. The potentials have no explicit long-range electrostatics. PET-MAD's energies favour large dipoles more than r²SCAN's do, so it probably exaggerates differences between layers. The slab's free faces can set its gap. The melt's height is fixed by an assumed volume for each oxide, which the added thickness mostly repeats.", "note": "This is one small glass. Its step scatters from glass to glass by 0.6 to 1.2 V, depending on the layer, so only the mean of many is a prediction. A state's shares are as the DFT code divides it among the atoms, and another division would give other shares.", "zero_of_the_shifts": "The blank only adds HfO₂ to HfO₂, which should shift nothing, yet its vacuum step lies 0.26 ± 0.05 V from that of the stack with no layer, for an unknown cause. So the zero of these shifts is unsure by about that much, and those from the blank were mostly more negative than the measured ones.", "threshold_shift_of_all_cells_V": {"mean": -0.695, "standard_error": 0.082, "cells": 128, "mean_from_the_stack_with_no_layer": -0.43}, "r2SCAN": {"vacuum_step_hafnia_less_silica_eV": 0.607, "slab_gap_eV": 3.141, "highest_filled_state_shares": {"Si": 0.0, "O": 0.95, "Hf": 0.04, "Ga": 0.01, "Ba": 0.0}, "lowest_empty_state_shares": {"Si": 0.32, "O": 0.63, "Hf": 0.0, "Ga": 0.01, "Ba": 0.03}, "threshold_shift_V": -2.08, "largest_force_left_eV_per_angstrom": 0.116, "dopants": {"Ba": {"effective_coordination_number": 4.62, "oxygen_bond_angstrom": 2.612, "share_of_its_oxygens_on_Si": 0.38, "share_of_its_oxygens_on_Hf": 0.75}, "Ga": {"effective_coordination_number": 4.19, "oxygen_bond_angstrom": 1.856, "share_of_its_oxygens_on_Si": 0.29, "share_of_its_oxygens_on_Hf": 0.57}}, "Si_O_Si_bridges": 43, "oxygens_on_one_Si": 9, "O_O_bonds": 0}, "structure_from_the_learned_potentials": {"cell_angstrom": [10.5, 10.5, 29.0], "elements": "Si Si O O O O O Si O O Si O O O Si O O O Si O O Si Si O O O O Si O O O O Si O Si O Si O Si O O O O O Si O Si Si Si O O Si Si O O O O O O Si O O O O O Si O Si Si O Si O O O O Hf O Hf Hf Hf O O O O O O Hf Hf Hf O O O Hf Hf Hf O O O O O Hf O O O O Hf Hf O O Hf O Hf O O O Hf Hf O O O Hf Hf O O Hf O Hf Hf O Hf O Hf O O O O O O O O O O O O O Ga O Ga Ga O O O Ga O Ba O Ba Ba O O O Ba", "tags": "000111010100000011001001000110110001111011011111100000000101101100010110222122122112112112122112112122221111222212121212121111222122111111112222111111111111111111", "positions_angstrom": [[7.484, 8.54, 6.139], [7.099, 0.85, 6.128], [1.597, 6.34, 5.797], [8.149, 0.58, 17.812], [5.416, 4.462, 12.071], [10.437, 3.226, 11.36], [4.735, 9.194, 8.806], [2.488, 7.289, 11.085], [6.748, 2.186, 5.262], [9.524, 0.911, 10.974], [2.865, 2.581, 6.264], [6.34, 3.605, 7.372], [8.898, 7.745, 6.186], [1.711, 3.65, 5.828], [1.023, 4.974, 6.439], [5.766, 0.5, 7.028], [2.939, 4.531, 12.954], [8.032, 4.348, 11.792], [5.43, 6.338, 5.903], [4.28, 2.982, 5.624], [6.564, 2.371, 10.922], [6.027, 9.98, 8.278], [9.657, 0.68, 7.958], [9.858, 8.478, 13.516], [5.428, 6.012, 7.518], [2.886, 7.628, 7.754], [1.308, 4.886, 8.041], [3.824, 4.757, 11.661], [1.43, 6.374, 10.281], [9.919, 5.189, 6.247], [6.791, 0.14, 9.731], [7.227, 7.899, 13.466], [6.574, 5.019, 8.155], [10.076, 2.051, 8.752], [5.82, 3.424, 5.831], [1.722, 1.784, 10.128], [5.613, 1.062, 10.793], [3.816, 6.334, 11.195], [8.397, 8.909, 13.032], [6.456, 7.503, 5.473], [4.384, 1.4, 9.779], [9.754, 5.142, 9.915], [7.07, 8.876, 7.688], [1.967, 7.693, 12.537], [6.618, 3.968, 11.096], [6.46, 4.777, 9.721], [9.631, 4.641, 11.456], [8.122, 0.675, 14.991], [8.536, 10.271, 10.347], [3.097, 2.569, 7.864], [2.08, 8.963, 5.668], [1.762, 10.338, 6.498], [2.645, 7.499, 6.149], [8.332, 1.097, 7.148], [2.472, 10.2, 7.942], [7.482, 9.965, 5.328], [10.321, 6.966, 8.198], [2.703, 8.636, 10.192], [4.007, 6.961, 5.46], [0.502, 5.825, 9.121], [7.706, 2.285, 15.087], [2.395, 1.121, 5.744], [9.263, 9.952, 8.948], [3.454, 3.777, 10.372], [0.201, 0.15, 6.828], [9.241, 6.435, 7.076], [7.943, 5.784, 7.768], [0.106, 2.008, 10.317], [3.154, 8.936, 8.676], [8.092, 10.45, 13.524], [3.12, 2.418, 9.501], [5.884, 4.93, 5.175], [5.56, 4.143, 21.808], [5.562, 7.644, 21.802], [8.088, 0.65, 22.002], [0.636, 7.614, 19.607], [8.085, 7.648, 21.999], [4.304, 0.643, 23.386], [5.036, 0.768, 19.781], [9.553, 4.146, 23.397], [2.834, 7.64, 21.992], [2.488, 7.357, 18.196], [6.827, 2.189, 20.2], [0.313, 0.656, 21.804], [9.62, 0.466, 15.609], [9.344, 2.863, 19.444], [4.305, 4.141, 23.391], [3.264, 3.793, 17.617], [3.139, 9.217, 17.932], [5.593, 2.395, 23.765], [6.724, 0.12, 15.703], [0.309, 4.143, 21.814], [9.554, 7.646, 23.386], [5.994, 3.982, 19.529], [8.684, 0.947, 19.662], [3.154, 2.389, 23.82], [1.102, 6.304, 14.955], [9.433, 8.775, 19.144], [0.345, 9.398, 23.748], [5.562, 0.784, 17.884], [1.722, 9.394, 22.281], [0.311, 7.642, 21.804], [2.838, 0.646, 21.995], [3.155, 9.391, 23.806], [6.833, 3.591, 17.753], [8.581, 6.882, 17.859], [0.249, 4.311, 19.75], [0.963, 3.316, 14.775], [8.404, 5.901, 23.819], [9.557, 0.647, 23.389], [5.564, 0.653, 21.806], [1.718, 2.393, 22.294], [1.524, 5.883, 20.282], [5.593, 9.394, 23.753], [1.583, 2.706, 20.164], [6.97, 5.896, 22.291], [9.993, 9.659, 17.318], [8.085, 4.147, 22.011], [4.725, 9.019, 19.347], [3.155, 5.896, 23.817], [5.208, 7.057, 19.605], [6.972, 9.398, 22.289], [1.513, 9.789, 16.847], [4.489, 5.318, 18.846], [6.198, 2.139, 16.599], [4.41, 2.759, 19.213], [4.302, 7.641, 23.381], [1.717, 5.891, 22.293], [8.406, 9.397, 23.817], [6.589, 9.494, 17.667], [0.344, 5.898, 23.765], [6.969, 2.397, 22.296], [2.018, 2.261, 17.33], [3.164, 0.432, 19.067], [6.946, 10.055, 19.864], [1.69, 9.142, 20.14], [6.698, 5.818, 20.208], [1.239, 4.699, 17.922], [9.532, 5.919, 19.365], [8.247, 8.643, 16.734], [8.406, 2.396, 23.825], [5.593, 5.895, 23.758], [0.345, 2.393, 23.768], [2.834, 4.142, 22.008], [0.096, 7.477, 17.414], [1.634, 1.386, 18.926], [5.236, 0.285, 12.079], [0.474, 7.068, 13.42], [2.067, 4.705, 14.572], [3.045, 5.199, 16.122], [8.524, 5.59, 16.44], [4.673, 9.084, 16.651], [1.564, 6.316, 16.88], [6.572, 7.46, 18.224], [5.149, 9.21, 14.028], [0.005, 0.61, 18.701], [7.39, 5.49, 14.315], [9.722, 3.231, 16.696], [4.473, 2.898, 16.172], [10.051, 5.644, 12.618], [8.31, 9.082, 11.361], [1.785, 1.117, 14.992]]}, "structure_after_r2SCAN": {"cell_angstrom": [10.5, 10.5, 29.0], "elements": "Si Si O O O O O Si O O Si O O O Si O O O Si O O Si Si O O O O Si O O O O Si O Si O Si O Si O O O O O Si O Si Si Si O O Si Si O O O O O O Si O O O O O Si O Si Si O Si O O O O Hf O Hf Hf Hf O O O O O O Hf Hf Hf O O O Hf Hf Hf O O O O O Hf O O O O Hf Hf O O Hf O Hf O O O Hf Hf O O O Hf Hf O O Hf O Hf Hf O Hf O Hf O O O O O O O O O O O O O Ga O Ga Ga O O O Ga O Ba O Ba Ba O O O Ba", "tags": "000111010100000011001001000110110001111011011111100000000101101100010110222122122112112112122112112122221111222212121212121111222122111111112222111111111111111111", "positions_angstrom": [[7.484, 8.54, 6.139], [7.099, 0.85, 6.128], [1.597, 6.34, 5.797], [8.073, 0.236, 17.522], [5.4, 4.419, 12.024], [10.437, 3.165, 11.317], [4.735, 9.194, 8.806], [2.5, 7.253, 11.056], [6.748, 2.186, 5.262], [9.568, 0.802, 10.938], [2.865, 2.581, 6.264], [6.34, 3.605, 7.372], [8.898, 7.745, 6.186], [1.711, 3.65, 5.828], [1.023, 4.974, 6.439], [5.766, 0.5, 7.028], [2.87, 4.512, 12.795], [8.033, 4.245, 11.726], [5.43, 6.338, 5.903], [4.28, 2.982, 5.624], [6.529, 2.327, 10.876], [6.027, 9.98, 8.278], [9.657, 0.68, 7.958], [9.845, 8.342, 13.352], [5.428, 6.012, 7.518], [2.886, 7.628, 7.754], [1.308, 4.886, 8.041], [3.827, 4.726, 11.573], [1.409, 6.363, 10.273], [9.919, 5.189, 6.247], [6.806, 0.102, 9.71], [7.217, 7.667, 13.238], [6.574, 5.019, 8.155], [10.076, 2.051, 8.752], [5.82, 3.424, 5.831], [1.739, 1.72, 10.114], [5.604, 1.003, 10.774], [3.833, 6.303, 11.084], [8.371, 8.691, 12.834], [6.456, 7.503, 5.473], [4.384, 1.333, 9.736], [9.747, 5.076, 9.859], [7.07, 8.876, 7.688], [2.016, 7.642, 12.521], [6.601, 3.916, 11.066], [6.459, 4.758, 9.706], [9.617, 4.564, 11.4], [8.024, 0.425, 14.707], [8.57, 10.17, 10.307], [3.097, 2.569, 7.864], [2.08, 8.963, 5.668], [1.762, 10.338, 6.498], [2.645, 7.499, 6.149], [8.332, 1.097, 7.148], [2.472, 10.2, 7.942], [7.482, 9.965, 5.328], [10.321, 6.966, 8.198], [2.688, 8.619, 10.179], [4.007, 6.961, 5.46], [0.486, 5.808, 9.121], [7.591, 2.02, 14.793], [2.395, 1.121, 5.744], [9.278, 9.918, 8.885], [3.485, 3.742, 10.284], [0.201, 0.15, 6.828], [9.241, 6.435, 7.076], [7.943, 5.784, 7.768], [0.121, 1.941, 10.308], [3.154, 8.936, 8.676], [8.012, 10.248, 13.215], [3.133, 2.365, 9.488], [5.884, 4.93, 5.175], [5.478, 3.839, 21.494], [5.48, 7.34, 21.488], [8.005, 0.346, 21.688], [0.566, 7.318, 19.349], [8.002, 7.344, 21.685], [4.221, 0.339, 23.072], [4.955, 0.451, 19.478], [9.471, 3.842, 23.083], [2.751, 7.336, 21.678], [2.453, 7.051, 17.954], [6.748, 1.878, 19.878], [0.23, 0.352, 21.49], [9.513, 0.186, 15.328], [9.262, 2.546, 19.134], [4.222, 3.838, 23.077], [3.134, 3.454, 17.406], [3.04, 8.919, 17.662], [5.511, 2.092, 23.451], [6.642, -0.186, 15.394], [0.227, 3.84, 21.5], [9.471, 7.343, 23.072], [5.91, 3.674, 19.218], [8.582, 0.621, 19.371], [3.072, 2.085, 23.506], [1.067, 6.072, 14.797], [9.332, 8.463, 18.854], [0.263, 9.094, 23.434], [5.502, 0.483, 17.582], [1.639, 9.09, 21.967], [0.229, 7.338, 21.49], [2.755, 0.343, 21.681], [3.072, 9.088, 23.492], [6.694, 3.276, 17.41], [8.498, 6.606, 17.709], [0.138, 4.012, 19.464], [0.905, 3.022, 14.45], [8.321, 5.598, 23.505], [9.474, 0.344, 23.075], [5.482, 0.35, 21.492], [1.635, 2.09, 21.98], [1.46, 5.574, 19.972], [5.511, 9.091, 23.439], [1.52, 2.425, 19.846], [6.887, 5.592, 21.977], [9.909, 9.35, 17.007], [8.003, 3.843, 21.697], [4.642, 8.732, 19.034], [3.073, 5.592, 23.503], [5.097, 6.75, 19.302], [6.89, 9.094, 21.975], [1.434, 9.472, 16.52], [4.397, 5.0, 18.553], [6.044, 1.839, 16.269], [4.324, 2.451, 18.924], [4.22, 7.337, 23.067], [1.635, 5.587, 21.979], [8.324, 9.093, 23.503], [6.514, 9.191, 17.376], [0.262, 5.594, 23.451], [6.887, 2.094, 21.982], [1.85, 1.963, 17.07], [3.086, 0.159, 18.726], [6.861, 9.736, 19.56], [1.618, 8.871, 19.816], [6.609, 5.516, 19.875], [1.123, 4.392, 17.64], [9.455, 5.653, 19.194], [8.172, 8.303, 16.442], [8.323, 2.092, 23.511], [5.511, 5.591, 23.444], [0.263, 2.089, 23.454], [2.752, 3.839, 21.694], [0.027, 7.176, 17.184], [1.519, 1.054, 18.67], [5.212, 0.188, 12.023], [0.488, 6.963, 13.344], [1.973, 4.44, 14.411], [2.978, 4.89, 15.928], [8.554, 5.257, 16.334], [4.564, 8.796, 16.347], [1.499, 6.025, 16.692], [6.463, 7.163, 17.926], [5.035, 8.837, 13.824], [-0.092, 0.29, 18.396], [7.437, 5.322, 14.274], [9.661, 2.833, 16.426], [4.268, 2.51, 15.888], [10.039, 5.578, 12.528], [8.366, 8.861, 11.153], [1.932, 0.874, 14.804]]}, "run_times": ["melt and quench of 2 cells with the learned potential PET-MAD, 64 runs (162 atoms): 2,363 to 5,085 s each on 4 vCPUs (AMD EPYC, Intel Xeon).", "r²SCAN relaxation, 128 runs (162 atoms): 105 to 721 s each on 16 vCPUs (AMD EPYC, Intel Xeon).", "HSE06 single point, 4 runs (162 atoms): 420 to 1,134 s each on 16 vCPUs (AMD EPYC, Intel Xeon)."]}